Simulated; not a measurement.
{"material": "amorphous Sm₀.₈Nb₀.₂O₁.₇ on GaN", "family": "amorphous insulators on GaN and silicon carbide", "design": {"channel": "GaN", "host": "Sm", "guest": "Nb", "share": 0.2, "nitrogen": 0}, "what": "band alignment of amorphous Sm₀.₈Nb₀.₂O₁.₇ on GaN(0001)", "method": "The line-up is the mean of 10 stacks in r²SCAN, and the insulator's edges are the median of 6 vibrating cells in dielectric-dependent PBE0. All were quenched with the learned potential PET-MAD. The channel's edges are HSE06's, with spin–orbit coupling. The code is our DFT code, but for the channel's lattice and spin–orbit shift and the permittivity, which are VASP's. The interfaces are abrupt, with no interlayer. A stack has a gap if r²SCAN gives it over 0.3 eV at its one k-point. The others are averaged in, and the barriers are unsound if they are the majority. The optical permittivity is from r²SCAN in VASP.", "check_against_measurements": {"summary": "Barriers for holes were compared with 18 photoemission values from three groups, mostly of simple oxides on GaN. A change of insulator within one group's values was 0.63 eV off, against 1.03 eV for predicting no change, but among the metal oxides alone it was hardly better than predicting no change. Barriers for electrons failed the same check (1.6 eV off, no better than no change), and oxynitrides, the interface's own dipole and the other properties are unchecked.", "properties": {"barrier for holes": {"bar": "missed, with an error in a change of 0.63 eV, where 0.5 was allowed and predicting no change gives 1.03", "least_change_taken_as_resolved": "0.65 eV"}}, "failed": {"barrier for electrons": "an error in a change of 1.63 eV, against a bar of 0.50 and 1.60 for predicting no change"}}, "known_limit": "Against 12 measured cases on GaN and SiC, ten of this method's conduction edges were within about 0.8 eV, as often high as low. MgO's was about 3 eV too low, and that of an oxide of Al and Ti 1.5 eV too high. So a change in the barrier for electrons between insulators was no better than predicting none. Where our DFT code holds a lanthanide's 4f shell in the core, it uses pslibrary's PAW files with an added f projector. That projector was set by agreement with VASP, so a repeat in VASP isn't wholly independent.", "caveats": ["The learned potential treated Sm as Y. DFT has Sm with its 4f shell in the core, so the edges leave out any 4f levels.", "By our own rule, a cell is partly crystallised if its cations' strongest Bragg peak is over half a perfect crystal's. Glassy ones have 0.15 to 0.4 of it, and some lie between.", "The hybrid's gaps of these glasses can miss those of real films by about 2 eV either way. Silica's is 9.9 eV against a measured 8.9 (Afanas'ev and Stesmans, 2000), and MgO's barriers on GaN are 2.3 eV for holes and 0.1 for electrons, against a measured 1.2 and 2.8 (Supardan and colleagues, 2019)."], "percent_of_stacks_with_a_gap": 100.0, "channel_gap_ev": 3.154, "values": {"electron_barrier_ev": 1.048, "hole_barrier_ev": 1.104, "insulator_gap_ev": 5.307, "density_g_cm3": 6.681, "optical_permittivity": 4.161}, "standard_errors_of_sampling": {"electron_barrier_ev": 0.149, "hole_barrier_ev": 0.103, "insulator_gap_ev": 0.137, "density_g_cm3": 0.068, "optical_permittivity": 0.042}, "partly_crystallised_but_counted_with_the_rest": {"stacks": "3 of 10", "cells_of_the_glass": "1 of 6"}, "definitions": "The barrier for holes is the channel's valence edge less the insulator's, and that for electrons is the insulator's conduction edge less the channel's. By our own rule, the glass's valence edge passes over one filled level for every 20 anions, which in oxides usually puts it 0.2 to 0.7 eV under the highest, and with nitrogen can put it further. Its conduction edge passes over up to as many empty levels that are spread over fewer than ten atoms.", "run_times": ["r²SCAN and HSE06 on the channel's crystal in our DFT code (4 atoms): 11 s on 16 vCPUs (Intel Xeon).", "melt, quench and vibrations of the glass with PET-MAD, 6 runs (97 atoms): 1,228 to 1,365 s each on 4 vCPUs (AMD EPYC).", "r²SCAN relaxation of the glass in our DFT code, 6 runs (97 atoms): 435 to 869 s each on 16 vCPUs (Intel Xeon).", "levels of the glass in our DFT code, once with HSE06 and twice with dielectric-dependent PBE0, 6 runs (97 atoms): 341 to 503 s each on 16 vCPUs (Intel Xeon).", "melt and quench of the insulator on the channel with PET-MAD, 10 runs (274 atoms): 863 to 1,478 s each on 16 vCPUs (AMD EPYC).", "r²SCAN relaxation of the stack in our DFT code, 10 runs (364 atoms): 474 to 1,004 s each on 16 vCPUs (Intel Xeon)."]}